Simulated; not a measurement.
{"film": "amorphous In–Ga–Zn oxide (In:Ga:Zn = 2:3:1)", "defect": "one added H", "method": "Plane-wave PAW DFT in VASP 6.6.1, with the potentials In_d, Ga_d_GW, Zn, O and H, at 450 eV, in a periodic amorphous cell of about 72 metal atoms, made self-consistent at the one k-point (¼, ¼, ¼). Each run begins with a rough one in PBEsol, which in a charged cell gives a BRMIX warning, as it starts from neutral atoms. Every run is a single point at a structure that r²SCAN relaxed in our DFT code, in a cell that a learned potential had quenched. A defect's structure is a minimum from a search about one site. It needn't be the lowest there, nor its charge the stable one. The cell has one defect for about 100 O, and a uniform background cancels any charge. Its O are matched to the perfect film's by the least movement, which also names any vacant site, and a distance from the defect is from the nearest of that site and its H. r²SCAN and LAK are meta-GGAs, and HSE06 is a screened hybrid. A shift is a core electron's binding energy, as XPS sees it, less its element's mean in the perfect cell. An initial-state shift has no hole, and is that of the depth of r²SCAN's 1s level, for the metals too. A shift with the hole comes from the cost in total energy of taking an electron from one atom's O 1s, In 3d, Ga 2p or Zn 2p shell and out of the cell, while the valence electrons relax, without spin, and the atoms and the other core electrons are held. That cost less the 1s level's depth is set against its mean over eight O, or two atoms of that metal, drawn at random from the perfect cell, and the difference is added to the initial-state shift. A defect's cell is aligned with the perfect one on the levels of the half of the atoms that lie furthest from the defect. The atoms described are any hydroxyl's O, the nearest metal to any H on metal and, where electrons are trapped, the nearby metal or pair of metals whose spheres gain most s electrons in r²SCAN. Beside an H, those must also match the metals that hold the electrons in our DFT code. If that leaves no O or no metal, the most changed one is added, which is that within 4 Å whose 1s level the defect moves most, up or down. In, Ga and Zn count as bonded to O within 2.65, 2.35 and 2.5 Å, and to H within 2.45, 2.2 and 2.25, and H to O within 1.3.", "film's_making": "The film is modelled by 8 cubic, periodic and stoichiometric cells of 174 atoms, with no surface and no hydrogen of their own. A learned potential cooled each from a melt, at 10 K/ps from 1,900 to 700 K, at no pressure. r²SCAN relaxed the cells to zero pressure, though a cube keeps a shear stress of about 1 GPa, and aged them: it put a vacancy (neutral, and +2) or a proton at each O, or a hydride beside each metal atom, relaxed, undid that and relaxed again, and kept any form that was over 0.04 eV lower with no O–O or metal–metal bond. A wider search can still find lower ones. A sputtered or ALD film isn't made so, and its structure may differ.", "known_errors": "An initial-state shift can have the wrong sign beside a defect: in our first 450 or so defects, r²SCAN's hole added 0.4 to 1.0 eV at a hydroxyl, and took 0.3 to 1.0 eV from a metal with trapped electrons, 0.2 ± 0.1 from a hydride's metal and 0.1 ± 0.2 from an O beside a vacancy. Beside a charged defect that was alone, with no free carriers, the shifts would be roughly 0.2 eV higher for each positive charge and lower for each negative one, which can be 100% of them, and that isn't added. The few drawn atoms leave the zero of the shifts with a hole unsure by about 0.04 eV, or 8% of a shift of 0.5 eV. In five defects' cells, a cutoff of 600 eV or four k-points moved r²SCAN's shifts by at most 0.01 eV, or 2% of their mean size. Between gases, such shifts were within about 5% of those of PySCF with all electrons, though each metal had only two or three gases. No larger cell was tried, and no second code has repeated a film.", "lab_check": "Against hydroxyls' measured O 1s shifts in eight crystalline hydroxides and oxyhydroxides, r²SCAN's were 14% (0.16 eV) off on average, mostly too small, which passes our bar of 25%. LAK's and HSE06's were 12% off. In amorphous InGaZnO₄, ZnGa₂O₄ and ZnAl₂O₄, seven separations of O 1s from a metal's line, less the same in that metal's own oxide, were 92% (0.23 eV) off in r²SCAN, which misses that bar, though the sources themselves scatter by 0.1 to 0.3 eV. The shifts of metal–metal bonds in GaSe and InSe had the right sign and were 33% too small, but are too few for a test. No shift at a vacancy or a hydride was checked.", "series": "XPS shifts: added H atoms in amorphous In–Ga–Zn oxide (In:Ga:Zn = 2:3:1)", "cell": {"name": "cell 5, site 133", "atoms_with_no_defect": "In24 Ga36 Zn12 O102", "side_Å": 12.95, "film's_density_g/cm³": 5.81}, "charge": "−1", "hydrogen_is": "H on metal", "atoms_within_4_Å_of_the_defect_or_described_below,_by_their_numbers_in_this_cell,_xyz_in_Å": "H 174: 0.00 0.00 0.00; Ga 47: 0.68 1.11 0.98; In 5: 0.44 -1.91 0.12; O 138: 2.32 -1.11 -0.31; O 133: -0.82 1.17 2.18; O 127: 1.42 2.23 -0.22; O 139: -2.61 0.63 -0.10; O 106: -1.25 -2.11 -1.15; O 81: -0.50 -1.88 2.01; O 95: 1.81 0.45 2.32; Zn 65: 2.38 -0.03 -1.83; Ga 30: -2.81 -1.06 -0.78; O 141: 0.80 -0.20 -3.05; In 16: 0.12 -0.45 3.44; O 93: -1.82 1.15 -2.82; In 15: -2.67 2.29 -1.35; In 10: -3.05 1.24 1.85; Ga 39: 0.54 3.64 -0.90; O 74: -1.28 3.59 -0.38; In 6: -0.28 -2.08 -3.25; O 170: 1.68 -3.34 1.01", "about_this_form": ["This form came from a search for H on metal, which usually isn't the lowest at this charge: in r²SCAN a hydroxyl beside a metal–metal bond is often lower.", "The film doesn't go back once this defect is undone, so its changes include a lasting rearrangement."], "atoms": [{"line": "O 1s of atom 170", "is": "the most changed O within 4 Å", "neighbours_(and_how_many_O_each_metal_has)": "Ga at 1.85 Å (5 O), In at 2.09 Å (4 O), In at 2.12 Å (6 O)", "from_the_defect_Å": 3.87, "in_the_perfect_film": "Ga at 1.78 Å (4 O), In at 2.05 Å (5 O), In at 2.18 Å (6 O)", "moved_from_there_Å": 0.15, "initial-state_shift_in_r²SCAN_eV": -0.59, "of_which_the_change_from_the_perfect_film_eV": -0.41, "shift_with_the_hole_eV": {"r²SCAN": -0.67, "LAK": -0.7, "HSE06": -0.68}}, {"line": "Ga 2p of atom 47", "is": "the nearest metal to an H on metal", "neighbours": "O at 1.80, 1.88 and 1.92 Å; H at 1.63 Å; nearest metal In at 2.97 Å", "from_the_defect_Å": 1.63, "in_the_perfect_film": "O at 1.81, 1.88, 1.89 and 1.89 Å; nearest metal In at 2.91 Å", "moved_from_there_Å": 0.41, "initial-state_shift_in_r²SCAN_eV": -0.25, "of_which_the_change_from_the_perfect_film_eV": 0.26, "shift_with_the_hole_eV": {"r²SCAN": -0.45, "LAK": -0.48, "HSE06": -0.48}}], "other_atoms_within_4_Å": {"columns": "the atom (and its neighbours), its distance from the defect in Å, its initial-state shift in r²SCAN, and the change in that from the perfect film, in eV", "rows": ["In 5 (4 O and 1 H, was 5 O) 1.96 -0.04 0.04", "O 138 (InGaZn) 2.59 -0.82 -0.40", "O 133 (In2GaZn) 2.60 -0.49 0.12", "O 127 (Ga2) 2.65 -0.68 -0.05", "O 139 (In2Ga) 2.69 -0.19 -0.05", "O 106 (In3Ga) 2.71 0.55 0.08", "O 81 (In3) 2.80 -0.32 0.12", "O 95 (InGa2Zn) 2.98 -0.57 0.06", "Zn 65 (4 O) 3.00 -0.21 -0.07", "Ga 30 (4 O) 3.10 0.07 0.05", "O 141 (In3Zn) 3.16 -0.22 0.13", "In 16 (6 O) 3.47 0.10 -0.04", "O 93 (In2Ga) 3.55 -0.26 0.13", "In 15 (5 O) 3.77 -0.16 0.04", "In 10 (5 O) 3.77 0.04 -0.20", "Ga 39 (4 O) 3.79 -0.22 -0.02", "O 74 (InGa2) 3.83 0.32 0.05", "In 6 (6 O) 3.87 -0.14 -0.03"]}, "initial-state_shifts_in_r²SCAN_of_the_cell's_102_O": {"mean_change_from_the_perfect_film_of_the_11_within_4_Å_eV": -0.02, "greatest_eV": {"here": 1.02, "at_the_same_sites_in_the_perfect_film": 1.01}, "number_over_+0.8_eV": {"here": 2, "at_the_same_sites_in_the_perfect_film": 2}}, "rough_addition_to_the_shifts_beside_the_defect_if_it_were_alone,_with_no_background_or_free_carriers,_as_a_point_charge_in_the_film's_calculated_static_permittivity_eV": -0.2, "mean_seconds_for_one_hole_on_16_vCPUs,_with_the_last_two_starting_from_r²SCAN's_orbitals": {"the start in PBEsol": 312, "r²SCAN": 449, "LAK": 630, "HSE06": 3221}, "run_times": ["r²SCAN ground state, with core levels and field gradients, in VASP, 2 runs (174 to 175 atoms): 699 to 768 s each on 16 vCPUs (Intel Xeon).", "single points with a core hole in r²SCAN, then LAK, then HSE06, in VASP, 2 runs (175 atoms): 4,192 to 5,035 s each on 16 vCPUs (AMD EPYC).", "LAK ground state, with core levels and field gradients, in VASP (175 atoms): 699 s on 16 vCPUs (AMD EPYC).", "HSE06 ground state, with core levels and field gradients, in VASP (175 atoms): 3,294 s on 16 vCPUs (AMD EPYC)."]}